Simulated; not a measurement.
{"formula": "CeOBr2", "space_group": "P2_1/m", "property": "relaxed structure and formation energy", "method": {"name": "r²SCAN+rVV10", "program": "dft", "known_error": "On layered crystals in our tests, it missed measured formation enthalpies by 0.08 eV per atom and volumes by 1.9% on average. Its competing phases and elements may have used any of our builds. Put on one zero, their energies agreed within 0.13 meV per atom in nine of ten, but about one magnetic run in fifty ended in another state."}, "notes": ["The hull is built from a list of measured and predicted phases of these elements, in the same method. Most of those were relaxed by a learned potential and then loosely by DFT, which in a few left the potential's cell as it was.", "A label such as Br1 counts that element's sites, in the structure's order.", "The formation energy is relative to fcc Ce, O₂ molecules and solid Br₂.", "The gap of a halide in r²SCAN+rVV10 is typically 25 to 35% too narrow, by our tests."], "caution": "Some of these results are doubtful; see the notes after them.", "values": {"formation_energy_eV_per_atom": -2.533, "energy_above_hull_meV_per_atom": 0, "cohesive_energy_eV_per_atom": 5.07, "band_gap_eV": 1.28, "gap_is_direct": false, "least_direct_gap_eV": 1.35, "density_g_per_cm3": 5.31, "volume_Å3_per_atom": 24.68, "magnetic_order": "none", "dimensions_of_bonding": 2, "is_polar": false, "nearest_neighbours_Å": {"Ce–O": 2.2, "Ce–Br": 2.96}, "neighbours": {"Ce": "3 O (2 at 2.20 and 1 at 2.24 Å) and 5 Br (2 at 2.96, 1 at 3.04 and 2 at 3.07 Å) [CeO₃Br₅ square antiprism; 1 more Br at 4.05 Å]", "O": "3 Ce (2 at 2.20 and 1 at 2.24 Å)", "Br1": "2 Ce at 2.96 Å (80° apart)", "Br2": "3 Ce (1 at 3.04 and 2 at 3.07 Å)"}, "shortest_distances_of_other_pairs_Å": {"Ce–Ce": 3.6}, "lowest_mixture_of_other_formulas": [{"formula": "CeBr4", "space_group": "I4_1/a", "share_of_atoms": 0.625, "formation_energy_eV_per_atom": -1.754, "structure_is_by_analogy": true}, {"formula": "CeO2", "space_group": "Fm-3m", "share_of_atoms": 0.375, "formation_energy_eV_per_atom": -3.771, "structure_is_from": "the Materials Project"}], "energy_above_that_mixture_meV_per_atom": -22}, "structure": {"cell": {"a": 6.763, "b": 3.8, "c": 8.536, "beta": 115.84}, "sites": [["Ce", "2e", 0.1309, 0.25, 0.3927], ["O", "2e", 0.8571, 0.25, 0.4728], ["Br", "2e", 0.1578, 0.25, 0.8759], ["Br", "2e", 0.5819, 0.25, 0.7026]], "relaxed_in": "r²SCAN+rVV10", "before_relaxation": {"source": "a guess, made by putting other elements into another crystal's structure, and relaxing or resizing it with learned potentials", "space_group": "P2_1/m", "cell": {"a": 6.843, "b": 3.779, "c": 9.493, "beta": 108.93}, "sites": [["Ce", "2e", 0.1481, 0.25, 0.4073], ["O", "2e", 0.8619, 0.25, 0.4767], ["Br", "2e", 0.0846, 0.25, 0.8263], ["Br", "2e", 0.5485, 0.25, 0.6738]]}}, "notes_on_the_results": {"notes": ["DFT reaches this structure both by itself and after a learned potential has taken the relaxation's first steps. No distortion of lower symmetry was looked for, except any that an order of spins or orbitals brings, so the crystal may be unstable against one.", "The crystal's relaxation moved far from the starting structure.", "Through its 3 O and 5 Br, Ce shares faces with 2 Ce, and edges with 4 Ce.", "The strongest bonds, judged by their lengths, form layers, and the shortest contact between those is Br–Br at 3.76 Å.", "Another structure of this formula, one from Alexandria in space group R3m, lies 6 meV per atom above the crystal.", "No moments survive from a start with parallel spins.", "The band gap is indirect, from the zone-boundary point k = (0.5, 0, −0.5) to a point near k = (0.5, 0.37, −0.5). The least direct gap lies at a point near k = (0, 0.26, 0). Here k is in the reciprocal axes of the conventional cell."]}, "run_times": {"relaxation_and_ground_state": ["The learned potential PET-MAD, first guess at the structure, which DFT may not use (8 atoms): 14 s on 4 vCPUs (Intel Xeon).", "r²SCAN+rVV10 single point, 2 runs (8 atoms, spin-polarised): 9 s (50 k-points) and 14 s (36 k-points) on 4 vCPUs.", "r²SCAN+rVV10 relaxation, 3 runs (8 atoms): from 9 s (30 k-points, 7 steps) to 12 s (36 k-points, 5 steps) on 4 vCPUs (AMD EPYC), summing to 33 s.", "r²SCAN+rVV10 relaxation (8 atoms, 200 k-points, 2 steps): 6 s on 16 vCPUs (AMD EPYC).", "r²SCAN+rVV10 single point with band energies (8 atoms, 50 k-points, bands at 118 k-points): 6 s on 16 vCPUs (AMD EPYC).", "r²SCAN+rVV10 single point with band energies, 2 runs (8 atoms, 50 k-points): 5 s (bands at 20 k-points) and 9 s (bands at 45 k-points) on 4 vCPUs (AMD EPYC).", "Together these used 8.8 vCPU-minutes."]}}